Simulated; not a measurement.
{"formula": "TiNb2Ir", "space_group": "Ama2", "property": "Mössbauer parameters", "of": {"nucleus": "193Ir"}, "method": {"name": "r²SCAN", "program": "dft", "known_error": "These runs use's own PAW data, which differ from the ground state's."}, "notes": ["Spin–orbit coupling is left out, which can move the gradients at and beside Ir. In our tests it moved some heavy elements' by next to nothing, and Bi's in Bi₂Se₃ by over half."], "values": {"sites": {"Ir": {"isomer_shift_mm_per_s": 1.82, "quadrupole_splitting_mm_per_s": 0.52, "Vzz_1e21_V_per_m2": 3.39, "asymmetry": 0.04, "Vzz_axis": "at 21° to its shortest bond (to Nb)"}}}, "structure": {"cell": {"a": 5.109, "b": 7.193, "c": 7.193}, "sites": [["Ti", "4b", 0.25, 0.1233, 0], ["Nb", "4a", 0, 0, 0.3693], ["Nb", "4b", 0.25, 0.3738, 0.2507], ["Ir", "4b", 0.25, 0.2487, 0.6237]], "relaxed_in": "r²SCAN", "starting_structure": "a calculated one from the Open Quantum Materials Database"}, "ground_state": {"method": "r²SCAN", "program": "dft", "energy_above_hull_meV_per_atom": 0, "magnetic_order": "none"}, "notes_on_the_results": {"notes": ["The parameters are for atoms at rest. Velocities are for the γ ray of 73 keV. The splitting has the sign of eQVzz, for the ground level's tabulated quadrupole moment Q of +751 mb (Stone, IAEA, INDC(NDS)-0833, 2021).", "By Löwdin's projections in the DFT code, Ir's d orbitals hold 7.84 electrons, and dxy + dx²−y² − (dxz + dyz)/2 − dz² is +0.01, with z along the axis of Vzz. These counts move charge from anions to cations, so they compare only between sites with like neighbours, and to about 0.03 electron. A positive imbalance makes Vzz more positive, but uneven p orbitals, which aren't counted, often outweigh it.", "The isomer shift is against Ir metal, from the density at the nucleus by a straight line that is fitted to the measured shifts of 7 sites. So few sites make the known error itself unsure, and five of them are complex ions, which we calculated in salts of our own choice."]}, "run_times": {"this_property": ["r²SCAN single point with electric field gradients (8 atoms, 2,816 k-points): 82 s on 4 vCPUs (Intel Xeon).", "r²SCAN single point with electric field gradients on a coarser k-mesh as a check (8 atoms, 1,400 k-points): 1.9 min on 4 vCPUs (Intel Xeon).", "r²SCAN single point (8 atoms, 640 k-points): 50 s on 4 vCPUs (AMD EPYC).", "Together these used 16 vCPU-minutes."]}}